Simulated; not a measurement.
{"formula": "ScPd2Pb", "space_group": "Fm-3m", "property": "phonon-limited electrical resistivity", "method": {"name": "An attempt at harmonic phonons and their coupling to the electrons by linear response in r²SCAN, without spin–orbit coupling", "program": "dft", "known_error": "In our tests, several metals that have been made had an imaginary phonon in PBEsol, and of the 48 that didn't, three had one in r²SCAN."}, "structure": {"cell": {"a": 6.638}, "sites": [["Sc", "4a", 0, 0, 0], ["Pd", "8c", 0.25, 0.25, 0.25], ["Pb", "4b", 0.5, 0.5, 0.5]], "relaxed_in": "r²SCAN", "starting_structure": "a calculated one from the Materials Cloud three-dimensional crystals database, as copied in the data set Massive Atomic Diversity"}, "values": {"resistivity_300K_microohm_cm": null}, "ground_state": {"method": "r²SCAN", "program": "dft", "energy_above_hull_meV_per_atom": 9, "magnetic_order": "none"}, "notes_on_the_results": {"notes": ["No value is given. In r²SCAN it has an imaginary harmonic phonon, of 2.7i meV at q = (0.67, 0.67, 0) in the reciprocal axes of the cell that is given. The crystal may distort, or be held by its atoms' own motion, or the functional may be wrong. A mode this small can also come from too few k-points. In that phonon, Pd has 73% of the atoms' mean square displacement and Pb 21%. Of the mean square motion between Pd and its nearest neighbours (Sc and Pb), 6% is along the bonds and the rest across them. Spin–orbit coupling is left out, which may matter with Pb."]}, "run_times": {"this_property": ["r²SCAN single point (4 atoms, 5×5×5 k-mesh): 4 s on 4 vCPUs (Intel Xeon).", "r²SCAN relaxation, 2 runs (4 atoms, 4 steps): 6 s (8×8×8 k-mesh) and 11 s (14×14×14 k-mesh) on 4 vCPUs (Intel Xeon).", "r²SCAN DFPT electron–phonon coupling with its ground state, Boltzmann resistivity and Eliashberg equations, stopped early after an imaginary phonon (4 atoms, 9×9×9 k-mesh, 3×3×3 q-mesh): 41 s on 16 vCPUs (AMD EPYC).", "Together these used 12 vCPU-minutes."]}}